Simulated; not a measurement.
{"formula": "Ga4AsP3", "space_group": "P-43m", "property": "large polarons", "method": {"name": "r²SCAN, by Fröhlich's model and Feynman's solution of it, from the band masses, the Born charges and the vibrations at Γ", "program": "dft", "known_error": "In our tests on six simple semiconductors and halides, the electrons' coupling lay within 20% of the value that follows from measurements in five (listed by Devreese, arXiv:cond-mat/0004497) and was half of it in CuCl (whose measured phonon we took from memory), and holes, edges of d or f bands and compounds of Pb, Bi or Po weren't tested."}, "notes": ["Spin–orbit coupling is left out. Where the edge is made of the p, d or f levels of As, it can change a mass severalfold, and the other values change with the mass.", "Masses are in electron masses, at the polar phonons' energy from each band edge, and α is the Fröhlich coupling. The model leaves out short-range forces, which can trap a carrier whatever its α.", "The remaining notes are on the crystal's structure and ground state.", "The gap in r²SCAN is typically 20 to 30% too narrow, by our tests."], "structure": {"cell": {"a": 5.505}, "sites": [["Ga", "4e", 0.2542, 0.2542, 0.2542], ["As", "1a", 0, 0, 0], ["P", "3c", 0, 0.5, 0.5]], "relaxed_in": "r²SCAN", "starting_structure": "an ordered model of a disordered alloy, made by putting other elements into a structure from the Materials Project or the Crystallography Open Database and relaxing it with the learned potential PET-OMat"}, "values": {"electron_frohlich_coupling": 0.173, "electron_polaron_binding_meV": 7.9, "electron_polaron_mass_m_e": 0.34, "hole_frohlich_coupling": 0.196, "hole_polaron_binding_meV": 9.0, "hole_polaron_mass_m_e": 0.44, "mean_longitudinal_polar_phonon_meV": 46}, "ground_state": {"method": "r²SCAN", "program": "dft", "energy_above_hull_meV_per_atom": 6, "magnetic_order": "none"}, "notes_on_the_results": {"notes": ["ε∞ is 9.82 and ε₀ is 11.8, and 1/ε∞ − 1/ε₀, as a mean over directions, is 0.0174. The longitudinal polar modes that screen most lie between 33 and 48 meV.", "Electrons, at Γ: the conductivity mass is 0.33, and α uses ⟨√m⟩² = 0.33. Summed over the polar modes, α is 0.17, and with a mean phonon of 46 meV the length √(ħ/2mω) is 15.8 Å. The polaron is bound by 7.9 meV, and its mass is 0.34.", "Holes, at Γ: the conductivity mass is 0.42, and α uses ⟨√m⟩² = 0.43, over 3 bands. Summed over the polar modes, α is 0.20, and with a mean phonon of 46 meV the length √(ħ/2mω) is 13.9 Å. The polaron is bound by 9.0 meV, and its mass is 0.44. With the band's anisotropy, the coupling is taken to add to the polaron's mass as α = 0.22 would in a round band. By direction and band, the masses run from about 0.081 to 2.0 or more, so one mass stands for them only roughly."]}, "run_times": {"this_property": ["r²SCAN DFPT Γ-point phonons, permittivity and Born charges with their ground state (8 atoms, 5×5×5 k-mesh, 7×7×7 k-mesh for the density and further k-points of its own for the field's response): 32 s on 16 vCPUs (AMD EPYC).", "r²SCAN single point with band energies, 2 runs (8 atoms, 54 k-points): 7 s (bands at 2 k-points) and 12 s (bands at 49 k-points) on 4 vCPUs (AMD EPYC).", "Together these used 9.8 vCPU-minutes."]}}